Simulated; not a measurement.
{"material": "amorphous Si₅₇H₃₀N₁₃ at 2.088 g/cm³", "nominal_atomic_percent": {"H": 30.0, "N": 13.0, "Si": 57.0}, "how_its_cells_were_made": "Learned potentials (NEPs) cooled 6 melts of about 129 atoms (starting temperature 2800 to 3100 K) at 6.2 to 26 K/ps, at the stated density. Of several coolings of each, the amorphous one of lowest energy was annealed by the learned potential PET-MAD. The amorphous ones were 6 from NEP89. VASP, in r²SCAN+rVV10 without spin, then relaxed each glass's atoms at 0 K. Springs hindered gas molecules from forming while it was hot. The density is an input. So fast a quench leaves far more dangling bonds than a real film has, and the composition may really crystallise or unmix.", "cell": "Number 2 of 6. One cell's values scatter about the glass's.", "atoms_in_the_cell": {"H": 39, "N": 17, "Si": 74}, "structure": {"method": "A learned potential's quench, last relaxed in r²SCAN+rVV10 by our DFT code.", "cubic_cell_side_angstrom": 12.328, "positions_angstrom": {"H": [[1.08, 1.75, 2.09], [11.5, 1.29, 11.14], [1.61, 6.77, 0.91], [4.75, 1.69, 8.54], [8.19, 10.44, 9.77], [3.29, 9.78, 0.21], [2.93, 5.83, 0.55], [2.53, 0.73, 6.47], [11.58, 3.81, 9.95], [4.2, 3.84, 11.59], [2.79, 3.26, 3.04], [4.37, 10.64, 8.04], [7.83, 6.01, 8.93], [2.41, 4.66, 10.05], [1.51, 1.7, 8.49], [2.75, 7.48, 11.27], [1.06, 3.92, 1.16], [0.73, 7.14, 10.56], [4.89, 5.35, 9.67], [12.27, 11.63, 10.48], [5.67, 6.35, 11.56], [1.46, 4.53, 7.85], [11.44, 5.84, 9.44], [5.43, 9.16, 4.17], [11.19, 4.65, 7.69], [10.59, 12.23, 9.22], [3.63, 3.67, 8.21], [5.7, 9.08, 8.29], [4.07, 10.84, 2.23], [4.55, 4.58, 1.51], [5.3, 8.23, 2.56], [6.61, 7.54, 9.69], [5.13, 6.01, 3.39], [5.75, 3.27, 9.0], [9.69, 4.92, 10.4], [2.78, 1.74, 10.67], [9.66, 6.36, 7.94], [11.18, 5.66, 11.89], [0.72, 0.29, 12.15]], "N": [[7.2, 0.43, 12.17], [1.67, 0.12, 0.12], [7.88, 3.07, 11.04], [9.43, 2.98, 8.7], [2.45, 6.34, 1.28], [5.92, 10.34, 0.47], [3.0, 11.61, 9.94], [8.11, 0.74, 9.54], [4.52, 8.25, 1.9], [5.82, 11.42, 10.12], [4.16, 6.21, 3.66], [4.38, 0.29, 12.17], [4.81, 0.76, 8.13], [7.11, 11.55, 7.59], [7.13, 1.94, 7.14], [7.48, 5.1, 9.2], [9.56, 0.62, 6.97]], "Si": [[8.63, 4.05, 9.86], [0.17, 10.18, 10.78], [9.76, 9.47, 7.89], [8.54, 1.64, 8.12], [10.5, 11.15, 0.65], [1.44, 6.16, 5.44], [10.27, 5.14, 4.09], [2.23, 10.06, 9.6], [12.31, 2.2, 5.49], [8.93, 3.86, 5.39], [10.67, 8.97, 9.97], [12.22, 4.24, 2.05], [11.13, 0.08, 7.84], [2.73, 4.8, 8.61], [5.19, 12.11, 5.02], [7.59, 4.3, 3.41], [9.35, 9.42, 11.9], [8.34, 2.73, 1.9], [10.1, 7.28, 4.83], [4.47, 11.7, 9.06], [7.33, 11.55, 9.31], [11.61, 8.56, 3.59], [0.13, 4.39, 4.44], [5.82, 11.78, 11.8], [9.18, 7.4, 6.98], [11.15, 10.51, 4.79], [8.6, 11.27, 6.74], [5.77, 2.83, 3.95], [10.67, 8.14, 1.41], [10.77, 5.8, 1.01], [6.11, 0.55, 7.0], [4.69, 9.8, 5.3], [0.24, 1.89, 7.74], [11.12, 3.46, 8.58], [1.55, 9.74, 7.25], [6.84, 3.23, 5.98], [10.62, 2.53, 1.67], [8.43, 5.56, 1.43], [4.29, 1.38, 1.26], [12.29, 0.17, 4.27], [2.41, 9.82, 4.97], [3.49, 3.11, 4.35], [9.1, 11.5, 2.5], [10.41, 1.06, 12.14], [1.16, 7.44, 7.46], [6.97, 7.17, 6.15], [8.77, 10.42, 4.55], [5.8, 7.7, 10.93], [11.69, 10.33, 7.01], [5.74, 0.74, 2.96], [8.27, 1.37, 11.15], [3.35, 7.03, 8.19], [9.99, 1.77, 5.44], [5.17, 8.35, 7.11], [5.87, 4.72, 8.75], [3.56, 8.16, 10.23], [8.19, 7.9, 1.82], [10.4, 0.89, 3.29], [3.12, 0.9, 5.12], [4.4, 9.83, 1.19], [2.9, 0.37, 11.26], [7.29, 3.84, 0.19], [8.03, 8.16, 4.21], [2.01, 11.76, 3.65], [3.27, 7.18, 2.51], [0.15, 9.85, 0.84], [7.04, 9.04, 0.08], [7.56, 0.57, 1.58], [5.69, 5.21, 6.45], [12.09, 7.15, 9.42], [4.96, 3.55, 0.52], [2.09, 0.73, 1.7], [3.67, 5.35, 5.11], [1.53, 7.94, 3.9]]}}, "density": {"method": "It's an input.", "g_per_cm3": 2.09}, "pressure": {"method": "The static pressure at that density, in r²SCAN+rVV10 by our DFT code.", "known_error": "It was within 1.5 GPa of VASP's in 19 films. It depends on the quench, and isn't a prediction of a deposited film's stress.", "gpa": 1.2}, "thermal_conductivity": {"method": "Calculated by the harmonic theory of Allen and Feldman, in r²SCAN+rVV10 without spin, by our plane-wave PAW DFT code. That relaxed the cell's atoms again at its volume, to 0.003 eV/Å, and found its force constants by perturbation theory, at 500 eV and the k-point (¼, ¼, ¼). They were interpolated to 4×4×4 wavevectors. The long-ranged forces of the Born charges are left out in this cell, where the filled and empty levels at that k-point, which may be a defect's, lie within 0.5 eV, and the levels there are smeared by 0.05 eV. A mode's diffusivity sums its couplings to the others by the heat flux, and we gave that sum's delta function a Gaussian's standard deviation of 1.2 meV, which is four spacings of the lower half of the modes. The modes have Bose–Einstein statistics, and the structure is frozen at every temperature. Anharmonicity, the long free paths of sound waves, any electrons' heat and a film's interfaces are left out.", "known_error": "It failed its check, and can read far too low. For 17 films of silicon nitride, silicon and carbon at room temperature, it gave a median 0.7 of the measured value, and 0.4 to 1.0 for eight in ten. It told them apart no better than one constant does. Hydrogenated silicon came out at a third of the measured value, and a bulk diamond-like carbon at under a tenth. Three carbon films read 0.8 to 1.5 at room temperature, and 0.4 to 0.9 at 100 K.", "at_300_k_w_per_m_k": 0.517, "along_x_y_and_z_at_300_k_w_per_m_k": [0.455, 0.527, 0.569], "by_temperature_w_per_m_k": {"100 K": 0.307, "150 K": 0.401, "200 K": 0.458, "250 K": 0.493, "300 K": 0.517, "400 K": 0.545, "500 K": 0.559, "600 K": 0.568}}, "run_times": ["r²SCAN+rVV10 relaxation, perturbation theory and Allen–Feldman sums in our DFT code (130 atoms): 2,146 s on 16 vCPUs (AMD EPYC)."]}